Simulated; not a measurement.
{"formula": "HfFe2Al5", "space_group": "I4/mmm", "property": "magnetocrystalline anisotropy and orbital moments", "method": {"name": "r²SCAN with spin–orbit coupling, in the projected form, by second variation, summed by tetrahedra", "program": "dft", "known_error": "On 20 ferromagnetic metals in our tests, given their measured structures and orders, it had the measured easy direction for 16 and the anisotropy constant within a factor of two for 10, but another order can reverse its sign. r²SCAN has no unique form for spins that can tilt. On 60 random magnets with small cells, in the DFT code but with smearing, older PAW data and coarser k-meshes, the spin–orbit part in its multicollinear form, which we trust less, differed from the projected form's by a median of 21%, and had the other sign for 6. In the projected form, second variation came within 10% of self-consistent runs for 56 of the 58 of those that had both."}, "notes": ["With so heavy an element, second variation can be a third off a self-consistent result.", "The anisotropy is for 0 K, and includes the dipolar energy. We haven't tested the orbital moments against measurements.", "An element's sites are numbered as they come in the structure.", "The remaining notes are on the crystal's structure and ground state.", "r²SCAN puts the magnetic metals Cr, Fe and Co too low in energy beside many of their compounds, so one that has been made can seem unstable, most of all where that element is among its competing phases.", "r²SCAN can give a metal moments that are too large, or that the real one lacks, and can choose the wrong order."], "caution": "The crystal's structure or ground state is in some doubt; see the notes after the results.", "values": {"anisotropy_constant_MJ_per_m3": -1.1, "anisotropy_energy_meV_per_magnetic_atom": -0.41, "easy_plane_at_right_angles_to": "c", "direction_is_clear_of_the_k_point_error": true, "field_that_turns_it_out_of_the_plane_T": 6.2, "spin_magnetisation_T": 0.45, "orbital_moments_μB": {"spins along c": {"Hf": 0.009, "Fe": 0.07, "Al1": -0.002}, "spins along a": {"Hf": 0.009, "Fe": 0.076, "Al1": 0.001}}}, "structure": {"cell": {"a": 3.922, "c": 15.332}, "sites": [["Hf", "2a", 0, 0, 0], ["Fe", "4e", 0, 0, 0.2456], ["Al", "2b", 0, 0, 0.5], ["Al", "8g", 0, 0.5, 0.1393]], "relaxed_in": "r²SCAN", "starting_structure": "a calculated one from the Alexandria database"}, "ground_state": {"method": "r²SCAN", "program": "dft", "energy_above_hull_meV_per_atom": 70, "magnetic_order": "ferromagnetic", "kind_of_order_is_decided_in_this_method": false}, "notes_on_the_results": {"notes": ["Spin–orbit coupling is added to the collinear state by second variation. In r²SCAN the spin moments within atomic spheres are Fe 2.47, Al2 −0.05 μB.", "The spins lie in the plane at right angles to c. Along c they cost 0.41 meV per magnetic atom more, so K = −1.10 MJ/m³, to within about 0.06 from the k-points and how they are summed.", "In meV per magnetic atom, the energy along a less that along c is made of −0.385 from spin–orbit coupling in second variation with smearing, +0.041 from removing the smearing and −0.063 from the dipolar fields between the atoms (without a sample's shape). Half the change in each element's spin–orbit energy is Hf −0.154, Fe −0.194, Al −0.011. That splits what two elements cause together equally between them, and would add up to the first part if second order were exact.", "Orbital moments are means over a site's atoms, projected on orthogonalised (Löwdin) atomic orbitals, in second variation, and positive where parallel to the atom's spin.", "As a magnet it has no easy axis, and so no magnetic hardness.", "The dipolar part is summed over the spin density of the run without spin–orbit coupling. It leaves out each atom's field on itself, taking an atom to be all the points that lie nearest to it. With touching spheres as the atoms, it would be −0.062 meV per magnetic atom, in place of −0.063.", "In its projected form, r²SCAN sees the spin density only along the direction that is being tested, so a tilt of the spins away from that direction has no exchange field.", "The finest k-mesh has 4,096 points. The directions' energies are summed on it by tetrahedra, which have no smearing but converge more slowly with the k-mesh. The density, the spin and orbital moments and the elements' shares have a Gaussian smearing of 0.1 eV. The PAW data and the cutoff, of 561 eV, are the defaults of the DFT code.", "The remaining notes are on the crystal's structure and ground state.", "The magnetic order is undecided, since the lowest states are too close to rank with confidence."]}, "run_times": {"this_property": ["r²SCAN single point (8 atoms, 512 k-points, spin-polarised): 14 s on 4 vCPUs (Intel Xeon).", "NumPy and SciPy, dipolar sum over the spin density: 3 s on 4 vCPUs (Intel Xeon).", "r²SCAN single point with force-theorem magnetic anisotropy, continued from the converged state, 2 runs (8 atoms, 512 k-points, spin-polarised): 33 s and 1.8 min (4,096-point k-mesh for the non-self-consistent bands) on 4 vCPUs (Intel Xeon).", "Together these used 11 vCPU-minutes."]}}